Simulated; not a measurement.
{"formula": "La3CoRu", "space_group": "P2_1/m", "property": "magnetic moments under pressure", "method": {"name": "r²SCAN, from cells of slightly less and more volume with the shape and atoms relaxed, at 0 K", "program": "dft", "known_error": "In our tests of r²SCAN on three strongly magnetic metals, the net moment's fall with pressure was within 12% of the measured one in two of them, but three times too small in YFe₂, and in 29 crystals whose d ln m/d ln V was 1 or more, another meta-GGA found no magnetic order in half, and typically differed by a factor of two in the rest."}, "notes": ["The remaining notes are on the crystal's structure and ground state.", "r²SCAN puts the magnetic metals Cr, Fe and Co too low in energy beside many of their compounds, so one that has been made can seem unstable, most of all where that element is among its competing phases.", "r²SCAN can give a metal moments that are too large, or that the real one lacks, and can choose the wrong order."], "caution": "The crystal's structure or ground state is in some doubt; see the notes after the results.", "values": {"log_moment_slope_with_log_volume": 1.07, "hydrostatic_bulk_modulus_GPa": 47.8}, "structure": {"cell": {"a": 7.151, "b": 4.659, "c": 8.401, "beta": 114.73}, "sites": [["La", "2e", 0.0407, 0.25, 0.3591], ["La", "2e", 0.3035, 0.25, 0.9517], ["La", "2e", 0.594, 0.25, 0.6873], ["Co", "2e", 0.9876, 0.25, -0.0121], ["Ru", "2e", 0.6935, 0.25, 0.3613]], "relaxed_in": "r²SCAN", "starting_structure": "a calculated one from the Alexandria database"}, "ground_state": {"method": "r²SCAN", "program": "dft", "energy_above_hull_meV_per_atom": 82, "magnetic_order": "antiferromagnetic", "kind_of_order_is_decided_in_this_method": false}, "notes_on_the_results": {"notes": ["With 2% less and more volume (steps of 0.02 in ln V), and the shape and atoms relaxed, in the same magnetic order, the pressure changes by +1.02 and −0.89 GPa, which is a bulk modulus of 47.8 GPa. Each 1% of volume changes a by 0.08%, b by 0.11% and c by 0.63%, and the angles too.", "The integral of the spin density's size, which is 0.36 μB per atom, changes by −2.17% when squeezed and by +2.10% when stretched, so d ln m/d ln V is 1.07.", "The remaining notes are on the crystal's structure and ground state.", "The magnetic order is undecided, since the lowest states are too close to rank with confidence."]}, "run_times": {"this_property": ["r²SCAN relaxation in a fixed cell, 9 runs (20 atoms, 180 k-points, spin-polarised): from 78 s (3 steps) to 4.4 min (6 steps) on 16 vCPUs, summing to 28 min."]}}